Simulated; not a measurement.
{"formula": "Rb2TcBr2Cl4", "space_group": "I4/mmm", "property": "orbital make-up of the electronic states", "method": {"name": "r²SCAN+rVV10, with Löwdin's projections of the states", "program": "our DFT code", "known_error": "In our tests on 61 crystals, our DFT code and VASP agreed within 0.05 eV on a centre and 1 point on a share nine times in ten, but another choice of orbitals often changes a share by 10 to 60% of itself, and typically moves a centre by 0.1 eV, or by 0.3 for an early metal's d and 0.7 for a metal's p."}, "notes": ["Our DFT code projects the states on free atoms' orbitals, made orthogonal by Löwdin's method, and our own script averages over energy, so counts and shares are approximate.", "A shell's centre is the mean energy of the middle 80% of its filled states, over all its element's atoms, and its marks are the means around their 10% and 90% points. Its count includes its share of the bonds, so a formally empty shell has one too.", "Energies are from the valence-band top, and states are counted down to −12 eV, or −17 for Rb 4p, Br 4p and Cl 3p. A shell may have gaps between its marks, so its centre is a mean and needn't be a level. Weight in a distant band can pull a mark far out, and the centre too.", "The shares of the highest filled and the lowest empty state are means over any states that are degenerate with them. Those within 0.3 eV can differ, since a flatter band nearby can outweigh that state.", "The rest of the states lies in shells that aren't named, such as most elements' outer s, or in no orbital, as between the atoms. Most metals' empty p shells aren't projected on, so their neighbours' counts and shares take in part of that weight.", "These states are calculated without spin–orbit coupling, which would split Br 4p and Rb 4p.", "The remaining notes are on the crystal's structure and ground state.", "Without a U, the gap in r²SCAN+rVV10 of a compound with moments on an open d shell can be several times too narrow.", "r²SCAN+rVV10 can choose the wrong magnetic order, or give one to a crystal that really has none."], "structure": {"cell": {"a": 7.131, "c": 10.01}, "sites": [["Rb", "4d", 0, 0.5, 0.25], ["Tc", "2a", 0, 0, 0], ["Br", "4e", 0, 0, 0.2514], ["Cl", "8h", 0.2343, 0.2343, 0]], "relaxed_in": "r²SCAN+rVV10", "starting_structure": "a calculated one from the Alexandria database"}, "values": {"filled_shells": {"Rb 4p": {"electrons_per_atom": 6.0, "centre_eV": -9.07, "lower_mark_eV": -9.1, "upper_mark_eV": -9.0}, "Tc 4d": {"electrons_per_atom": 5.2, "centre_eV": -2.68, "lower_mark_eV": -4.0, "upper_mark_eV": -0.1}, "Br 4p": {"electrons_per_atom": 5.4, "centre_eV": -1.46, "lower_mark_eV": -3.4, "upper_mark_eV": -0.3}, "Cl 3p": {"electrons_per_atom": 5.5, "centre_eV": -2.06, "lower_mark_eV": -3.9, "upper_mark_eV": -0.6}}, "shares_within_0.3_eV_of_the_valence_band_top_percent": {"Tc 4d": 37, "Br 4p": 32, "Cl 3p": 30, "the rest": 2}, "shares_within_0.3_eV_of_the_conduction_band_bottom_percent": {"Tc 4d": 78, "Cl 3p": 13, "Br 4p": 6, "the rest": 3}, "shares_of_the_highest_filled_state_percent": {"Cl 3p": 51, "Tc 4d": 48, "the rest": 1}, "shares_of_the_lowest_empty_state_percent": {"Tc 4d": 80, "Cl 3p": 15, "the rest": 5}}, "ground_state": {"method": "r²SCAN+rVV10", "program": "our DFT code", "energy_above_hull_meV_per_atom": 4, "magnetic_order": "antiferromagnetic"}, "notes_on_the_results": {"notes": ["The highest energy at which Rb 4p holds most of the states is −9.01 eV, and the next band begins 4.55 eV above that."]}, "run_times": {"this_property": ["Our DFT code, r²SCAN+rVV10 single point with density of states (18 atoms, 48 k-points, 384-point k-mesh for the density of states, spin-polarised): 47 s on 16 vCPUs (Intel Xeon)."]}}